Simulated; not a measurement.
{"formula": "Sr2CoPtO6", "space_group": "P2_1/c", "property": "plasma frequency and Fermi velocity", "method": {"name": "r²SCAN+U (U = 2.3 eV on Co)", "program": "The DFT code and BoltzTraP2 26.3.1", "known_error": "In our tests on 28 metals, its plasma frequencies missed the measured ones by 13% in the median and were mostly too high, most of all in the magnets Fe and FeSn, at 1.7 and 2.6 times the measured."}, "notes": ["BoltzTraP2 interpolated the bands from 4704 irreducible k-points. The sums over the Fermi surface are at 300 K, without spin–orbit coupling. The plasma frequency is Drude's, unscreened. All electrons are taken to have one mean free path λ, which isn't calculated. Correlations that make electrons heavier are left out.", "These figures depend on the U, and this method can leave a real Mott insulator metallic.", "These are the figures of the magnetic order that is given, and can change much with that order.", "The remaining notes are on the crystal's structure and ground state.", "The magnetic orders were compared without spin–orbit coupling, which is strong on Pt, and can change which is lowest.", "r²SCAN+U can choose the wrong magnetic order, or give one to a crystal that really has none."], "caution": "The crystal's structure or ground state is in some doubt; see the notes after the results.", "structure": {"cell": {"a": 5.638, "b": 5.606, "c": 9.494, "beta": 126.03}, "sites": [["Sr", "4e", 0.2512, 0.021, 0.7499], ["Co", "2a", 0, 0, 0], ["Pt", "2d", 0.5, 0, 0.5], ["O", "4e", 0.1939, 0.0057, 0.2451], ["O", "4e", 0.2538, 0.7192, 0.027], ["O", "4e", 0.3098, 0.2253, 0.0277]], "relaxed_in": "r²SCAN+U (U = 2.3 eV on Co)", "starting_structure": "a calculated one from the Alexandria database"}, "values": {"plasma_frequency_eV": 1.52, "rms_fermi_velocity_1e5_m_per_s": 1.67, "resistivity_times_mean_free_path_1e-16_ohm_m2": 38.3, "lowest_plasma_frequency_eV": 1.48, "highest_plasma_frequency_eV": 1.58, "resistivity_times_mean_free_path_along_best_axis_1e-16_ohm_m2": 37.1, "resistivity_times_mean_free_path_along_worst_axis_1e-16_ohm_m2": 40.3, "spin_polarisation_of_current_percent": -100}, "ground_state": {"method": "r²SCAN+U", "program": "dft", "energy_above_hull_meV_per_atom": 26, "magnetic_order": "ferromagnetic", "kind_of_order_is_decided_in_this_method": false}, "notes_on_the_results": {"notes": ["The plasma frequency is 1.58 eV at 18° from c, 1.52 along b and 1.48 at 18° from the normal to the bc plane, with a root mean square of 1.52.", "The resistivity times λ is 37.1 × 10⁻¹⁶ Ω m² along b, 37.5 at 18° from a and 40.3 at 18° from the normal to the ab plane, with a harmonic mean of 38.3.", "The mean plasma frequency is 0.01 eV for the majority spin and 1.52 eV for the minority spin, which add in squares. In these sums the two spins have 0.00 and 0.39 states per eV and atom. With one relaxation time, the current's spin polarisation is 100%, in favour of the minority spin.", "The remaining notes are on the crystal's structure and ground state.", "The crystal comes out as a metal with its U, which suits insulators: a U favours moments, and an order of charges or orbitals that would open a gap can be missed."]}, "run_times": {"this_property": ["r²SCAN+U single point with band energies, 22 runs (20 atoms, 448 k-points, spin-polarised): from 51 s (bands at 88 k-points) to 1.8 min (bands at 470 k-points) on 16 vCPUs (AMD EPYC), summing to 30 min.", "BoltzTraP2, band interpolation and Boltzmann transport, 4 runs (20 atoms, 11 bands): from 3 s (88 irreducible k-points) to 14 s (1,743 irreducible k-points) on 4 vCPUs (AMD EPYC), summing to 24 s.", "BoltzTraP2, band interpolation and Boltzmann transport (20 atoms, 11 bands, 4,704 irreducible k-points): 53 s on 32 vCPUs (Intel Xeon).", "Together these used 8.5 vCPU-hours."]}}